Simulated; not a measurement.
{"formula": "ScVPt2Sn2", "space_group": "Pmn2_1", "property": "surface energy and band edges", "of": {"face": "(0 1 1)", "terminations": ["Pt0.5Sn (out of ScPtSn), with VPtSn at 1.24 Å beneath it as cut", "ScPt0.5 (out of ScPtSn), with Sn at 1.19 Å beneath it as cut"]}, "method": {"name": "r²SCAN on a slab, with HSE06 for the band edges that are marked so", "program": "dft", "known_error": "Magnets with a gap are untested, and on ten faces of other crystals ionisation energies were on average 0.8 eV too low in r²SCAN and 0.4 eV off in HSE06, and up to 1.7 and 1.1 too low."}, "notes": ["The slab was started in the crystal's magnetic order, and no other was tried at the face.", "The band edges given are the crystal's own.", "The surface stress is rough: in our test on one face of a metal, it went from 0.8 to 1.9 N/m with the mesh and the thickness.", "The moments are sizes, for each element's outermost atoms, however deep those lie. Each is within a sphere whose radius is about 0.4 of its atom's shortest bond, so a change in that bond at the face changes the value by that alone.", "The cut shares one plane's atoms unevenly between the two sides, and a face that ends in a whole plane can have very different values.", "The slab's two sides differ, so its energy and stress are their means, and any pair of numbers is in the order of the terminations.", "The slab's atoms weren't shaken in DFT, so any distortion that orders the orbitals at the face may have been missed. In our tests with a U on six faces whose ions have a choice of orbitals, shaking lowered two surface energies, by 12 and 23%.", "The slab is bare and stoichiometric. A learned potential (PET-OMat) chose its cut and starting positions, from which r²SCAN relaxed it, with its middle held. A reconstruction may have been missed.", "The values leave out spin–orbit coupling.", "The remaining notes are on the crystal's structure and ground state.", "In an intermetallic compound, boride, carbide or silicide of a transition metal, the gap in r²SCAN can be too wide as well as too narrow.", "r²SCAN can choose the wrong magnetic order, or give one to a crystal that really has none."], "caution": "Some of these results are doubtful; see the notes after them.", "values": {"mean_surface_energy_J_per_m2": 1.62, "ionisation_energy_eV": [4.5, 3.33], "electron_affinity_eV": [4.14, 2.97], "ionisation_energy_hse06_eV": [4.34, 3.13], "electron_affinity_hse06_eV": [4.15, 2.95], "work_function_eV": [4.34, 3.17], "mean_tensile_surface_stress_averaged_over_directions_N_per_m": 0.2, "outer_atoms_move_out_from_slab_middle_A": [{"Pt": -0.1, "Sn": {"least": -0.49, "greatest": 0.05}}, {"Sc": {"least": -0.27, "greatest": -0.16}, "Pt": -0.36}], "moment_within_spheres_of_topmost_atoms_μB": [{"V": {"least": 1.47, "greatest": 1.98}}, {"V": {"least": 1.68, "greatest": 2.06}}], "their_moment_within_spheres_in_the_crystal_μB": [{"V": 1.45}, {"V": 1.45}]}, "structure": {"cell": {"a": 4.424, "b": 8.802, "c": 6.247}, "sites": [["Sc", "2a", 0, 0.1239, 0], ["V", "2a", 0, 0.625, 0.0097], ["Pt", "2a", 0, 0.3842, 0.2646], ["Pt", "2a", 0, 0.8624, 0.2436], ["Sn", "2a", 0, 0.1262, 0.4949], ["Sn", "2a", 0, 0.624, 0.5198]], "relaxed_in": "r²SCAN", "starting_structure": "a calculated one from the Open Quantum Materials Database", "slab": {"atoms": 96, "thickness_A": 20.4, "surface_cell": {"a": 8.85, "b": 11.67, "gamma": 112.3}}}, "ground_state": {"method": "r²SCAN", "program": "dft", "energy_above_hull_meV_per_atom": 0, "magnetic_order": "antiferromagnetic"}, "notes_on_the_results": {"notes": ["The slab has no gap. That may be because its faces have states of their own or charge passes between them, but also because its d or f electrons have filled other orbitals than in the crystal, so all its values are doubtful.", "HSE06 was run on a mesh that is coarse for a slab with no gap, so its band edges are less sure.", "The cut breaks 12.6 Sc–Sn (3.09 to 3.14 Å), 8.4 Pt–Sn (2.65 to 2.80 Å), 5.2 Sc–Pt (2.76 to 2.83 Å), 4.2 V–Sn (3.06 to 3.19 Å) and 1.0 V–Pt (2.65 Å) bonds per nm², besides 2.1 V–Pt (2.69 to 2.70 Å) contacts, for the two new faces together.", "Another cut of this face gives 1.56 J/m², as the mean of its two sides.", "The remaining notes are on the crystal's structure and ground state.", "In its magnetic order, a distortion shifts atoms by up to 0.01 Å, which is averaged out in the structure that is given.", "The ground state's band edges weren't searched for again with spin–orbit coupling, so its gap with that may be too wide."]}, "run_times": {"this_property": ["The learned potential PET-OMat, first guess at the structure, which DFT may not use (24 atoms): 8 s on 4 vCPUs (AMD EPYC).", "The learned potential PET-OMat, screening and relaxations of candidate slabs, 5 runs: from 95 s (at most 96 atoms, 1 face) to 3.7 min (at most 96 atoms, 12 faces) on 16 vCPUs, summing to 11 min.", "r²SCAN relaxation in a fixed cell, 10 runs (spin-polarised, cell with vacuum): from 79 s (48 atoms, 9 k-points, 5 steps) to 24 min (96 atoms, 6 k-points, 5 steps) on 16 vCPUs, summing to 68 min.", "r²SCAN relaxation in a fixed cell, 7 runs (spin-polarised, cell with vacuum): from 9.2 min (72 atoms, 20 k-points, 4 steps) to 30 min (144 atoms, 15 k-points, 6 steps) on 32 vCPUs (Intel Xeon), summing to 1.8 h.", "r²SCAN single point, 25 runs (spin-polarised): from 40 s (48 atoms, 9 k-points, cell with vacuum) to 22 min (72 atoms, 35 k-points, cell with vacuum) on 16 vCPUs (Intel Xeon), summing to 2.9 h.", "r²SCAN single point, 8 runs (spin-polarised, cell with vacuum): from 12 min (144 atoms, 8 k-points) to 27 min (144 atoms, 28 k-points) on 32 vCPUs (Intel Xeon), summing to 2.6 h.", "HSE06 single point with band energies (24 atoms, 20 k-points, bands at 3 k-points, spin-polarised): 2.9 min on 32 vCPUs (Intel Xeon).", "HSE06 single point (24 atoms, 20 k-points, spin-polarised): 39 min on 16 vCPUs (AMD EPYC).", "r²SCAN single point with band energies, 3 runs (spin-polarised): from 38 s (24 atoms, 20 k-points, bands at 1 k-point) to 10 min (72 atoms, 16 k-points, bands at 20 k-points, cell with vacuum) on 16 vCPUs (Intel Xeon), summing to 12 min.", "r²SCAN single point with band energies (96 atoms, 35 k-points, bands at 17 k-points, spin-polarised, cell with vacuum): 18 min on 32 vCPUs (Intel Xeon).", "HSE06 single point, 5 runs (spin-polarised, cell with vacuum): from 10 min (48 atoms, 9 k-points) to 28 min (72 atoms, 6 k-points) on 32 vCPUs (Intel Xeon), summing to 1.7 h.", "Together these used 287 vCPU-hours.", "These runs were for 6 cuts of its faces together."]}}